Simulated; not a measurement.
{"formula": "MnF2", "space_group": "Pnma", "property": "electric field gradients and quadrupole couplings", "method": {"name": "r²SCAN+U (U = 1.7 eV on Mn)", "program": "dft", "known_error": "In our tests on 74 crystals, none a known magnet or with a U, 83 quadrupole couplings lay typically 10% from the measured ones, but small ones can be far off, and in four salts with nearly degenerate d orbitals Fe's Mössbauer splittings were mostly 1.6 to 3 times too large."}, "notes": ["The gradients are for atoms at rest. Vzz is the tensor's principal value of largest size. A coupling is the size of eQVzz/h, for the isotope's tabulated quadrupole moment Q (Stone, IAEA, INDC(NDS)-0833, 2021). A site's number counts its element's sites in the structure's order.", "The gradients are those of the magnetic state, whose order, uneven filling of the orbitals or slight distortion can give a site a gradient or an asymmetry that the structure's symmetry forbids. Where it makes a site's atoms differ, the largest is given. An NQR line leaves out the hyperfine field of that order, which would split it.", "The remaining notes are on the crystal's structure and ground state.", "In our tests on five chlorides and bromides, the gap in r²SCAN with a U was up to 1.5 eV too narrow. We have tested no fluoride, whose gap may be several eV too narrow.", "r²SCAN+U can choose the wrong magnetic order, or give one to a crystal that really has none."], "caution": "The crystal's structure or ground state is in some doubt; see the notes after the results.", "structure": {"cell": {"a": 5.573, "b": 3.464, "c": 6.693}, "sites": [["Mn", "4c", 0.2439, 0.25, 0.1008], ["F", "4c", 0.1376, 0.25, 0.415], ["F", "4c", 0.5077, 0.25, 0.6551]], "relaxed_in": "r²SCAN+U (U = 1.7 eV on Mn)", "starting_structure": "a calculated one from the Materials Cloud three-dimensional crystals database, as copied in the data set Massive Atomic Diversity"}, "values": {"sites": {"Mn": {"Vzz_1e21_V_per_m2": -1.05, "asymmetry": 0.57, "Vzz_axis": "at 79° to its shortest bond (to F)", "isotope": "55Mn", "quadrupole_coupling_size_MHz": 8.35, "highest_NQR_line_MHz": 2.37}, "F1": {"Vzz_1e21_V_per_m2": 1.91, "asymmetry": 0.78}, "F2": {"Vzz_1e21_V_per_m2": -1.84, "asymmetry": 0.05}}}, "ground_state": {"method": "r²SCAN+U", "program": "dft", "energy_above_hull_meV_per_atom": 57, "magnetic_order": "antiferromagnetic"}, "notes_on_the_results": {"notes": ["By Löwdin's projections, Mn's d orbitals hold 5.18 electrons, and dxy + dx²−y² − (dxz + dyz)/2 − dz² is 0.00, with z along the axis of Vzz. These counts move charge from anions to cations, so they compare only between sites with like neighbours, and to about 0.03 electron. A positive imbalance makes Vzz more positive, but uneven p orbitals, which aren't counted, often outweigh it.", "The remaining notes are on the crystal's structure and ground state.", "The crystal lies 57 meV per atom above another structure of this formula, a measured one (COD 9007535) in space group P4_2/mnm."]}, "run_times": {"this_property": ["r²SCAN+U single point with electric field gradients (12 atoms, 280 k-points, spin-polarised): 35 s on 16 vCPUs (AMD EPYC).", "r²SCAN+U single point (12 atoms, 280 k-points, spin-polarised): 24 s on 16 vCPUs (AMD EPYC).", "Together these used 16 vCPU-minutes."]}}